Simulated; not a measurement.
{"formula": "CaBeF4", "space_group": "I4_1/a", "property": "relaxed structure and formation energy", "method": {"name": "r²SCAN", "program": "dft", "known_error": "On oxides and halides in our tests, it missed measured formation enthalpies by 0.07 eV per atom and volumes by 1% on average. Its competing phases and elements may have used any of our builds. Put on one zero, their energies agreed within 0.13 meV per atom in nine of ten, but about one magnetic run in fifty ended in another state."}, "notes": ["A learned potential took the relaxation's first steps, and DFT finished it. No distortion of lower symmetry was looked for, except any that an order of spins or orbitals brings, so the crystal may be unstable against one.", "The hull is built from a list of measured and predicted phases of these elements, in the same method. Most of those were relaxed by a learned potential and then loosely by DFT, which in a few left the potential's cell as it was.", "The formation energy is relative to fcc Ca, hcp Be and F₂ molecules.", "The gap of a halide in r²SCAN is typically 25 to 35% too narrow, by our tests."], "structure": {"origin_choice": 2, "cell": {"a": 4.834, "c": 11.098}, "sites": [["Ca", "4a", 0, 0.25, 0.125], ["Be", "4b", 0, 0.25, 0.625], ["F", "16f", 0.1255, 0.0052, 0.6993]], "relaxed_in": "r²SCAN", "before_relaxation": {"source": "a calculated one, made by putting other elements into a structure from the Materials Project or the Crystallography Open Database and relaxing it with the learned potential PET-OMat", "space_group": "I4_1/a", "origin_choice": 2, "cell": {"a": 4.903, "c": 11.295}, "sites": [["Ca", "4a", 0, 0.25, 0.125], ["Be", "4b", 0, 0.25, 0.625], ["F", "16f", 0.126, 0.0046, 0.6985]]}}, "values": {"formation_energy_eV_per_atom": -3.893, "energy_above_hull_meV_per_atom": 12, "cohesive_energy_eV_per_atom": 5.46, "band_gap_eV": 9.06, "gap_is_direct": false, "least_direct_gap_eV": 9.08, "density_g_per_cm3": 3.2, "volume_Å3_per_atom": 10.81, "magnetic_order": "none", "dimensions_of_bonding": 3, "is_polar": false, "nearest_neighbours_Å": {"Be–F": 1.56, "Ca–F": 2.34}, "neighbours": {"Ca": "8 F (4 at 2.34 and 4 at 2.39 Å) [CaF₈ triangular dodecahedron]", "Be": "4 F at 1.56 Å [BeF₄ tetrahedron, angles 106 to 116°]", "F": "1 Be at 1.56 Å and 2 Ca at 2.34 and 2.39 Å"}, "shortest_distances_of_other_pairs_Å": {"Ca–Be": 3.42, "Ca–Ca": 3.68, "Be–Be": 3.68}, "lowest_mixture_of_other_formulas": [{"formula": "BeF2", "space_group": "P3_121", "share_of_atoms": 0.5, "formation_energy_eV_per_atom": -3.503, "structure_is_from": "the Materials Project"}, {"formula": "CaF2", "space_group": "Fm-3m", "share_of_atoms": 0.5, "formation_energy_eV_per_atom": -4.245, "structure_is_from": "the Materials Project"}], "energy_above_that_mixture_meV_per_atom": -19}, "notes_on_the_results": {"notes": ["Through its 8 F, Ca shares edges with 4 Ca, and corners with 8 Be. Through its 4 F, Be shares corners with 8 Ca.", "The crystal lies 12 meV per atom above another structure of this formula, one from OQMD in space group I4_1/amd. That structure has a formation energy of −3.906 eV per atom and 12.0 Å³ per atom, and is listed with 12 atoms in its primitive cell. On its own mesh of k-points, that structure's gap is 8.9 eV in r²SCAN.", "The relaxed crystal is itself among the listed phases, one built by analogy.", "No moments survive from a start with parallel spins.", "The band gap is indirect, from a point near k = (0.09, 0.2, 0.01) to Γ. At their nearest, the two edges' k-points lie 0.28 Å⁻¹ apart. The least direct gap lies at Γ. Here k is in the reciprocal axes of the conventional cell."]}, "run_times": {"relaxation_and_ground_state": ["The learned potential PET-MAD, first guess at the structure, which DFT may not use (12 atoms): 12 s on 4 vCPUs (Intel Xeon).", "r²SCAN single point, 2 runs (12 atoms): 6 s (75 k-points, spin-polarised) and 6 s (288 k-points) on 4 vCPUs.", "r²SCAN relaxation (12 atoms, 75 k-points, 5 steps): 6 s on 4 vCPUs (AMD EPYC 9R45).", "r²SCAN single point with band energies, 3 runs (12 atoms, 75 k-points): from 4 s (bands at 15 k-points) to 6 s (bands at 18 k-points) on 4 vCPUs, summing to 16 s.", "Together these used 3.1 vCPU-minutes."]}}